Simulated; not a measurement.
{"formula": "Th2SbN2", "space_group": "I4/mmm", "property": "electric field gradients and quadrupole couplings", "method": {"name": "r²SCAN", "program": "dft", "known_error": "In our tests on 74 crystals, 83 quadrupole couplings of various elements lay typically 10% from the measured ones, and within 25% four times in five, though small ones can be far off."}, "notes": ["The gradients are for atoms at rest. Vzz is the tensor's principal value of largest size. A coupling is the size of eQVzz/h, for the isotope's tabulated quadrupole moment Q (Stone, IAEA, INDC(NDS)-0833, 2021).", "Spin–orbit coupling is left out, which can move the gradients at and beside Th and Sb. In our tests it moved some heavy elements' by next to nothing, and Bi's in Bi₂Se₃ by over half.", "We haven't compared a gradient at Th with measurement, so the known error doesn't cover it."], "caution": "Some of these results are doubtful; see the notes after them.", "structure": {"cell": {"a": 4.051, "c": 13.897}, "sites": [["Th", "4e", 0, 0, 0.3333], ["Sb", "2a", 0, 0, 0], ["N", "4d", 0, 0.5, 0.25]], "relaxed_in": "r²SCAN", "starting_structure": "a measured one from the Crystallography Open Database"}, "values": {"sites": {"Th": {"Vzz_1e21_V_per_m2": 24.3, "asymmetry": 0.0, "isotope": "229Th", "quadrupole_coupling_size_MHz": 1828, "highest_NQR_line_MHz": 548}, "Sb": {"Vzz_1e21_V_per_m2": -36.3, "asymmetry": 0.0, "Vzz_axis": "along c", "isotope": "121Sb", "quadrupole_coupling_size_MHz": 476, "highest_NQR_line_MHz": 143}, "N": {"Vzz_1e21_V_per_m2": 0.51, "asymmetry": 0.0, "isotope": "14N", "quadrupole_coupling_size_MHz": 0.25, "highest_NQR_line_MHz": 0.187}}}, "ground_state": {"method": "r²SCAN", "program": "dft", "energy_above_hull_meV_per_atom": 0, "magnetic_order": "none"}, "notes_on_the_results": {"notes": ["By Löwdin's projections, Sb's p orbital along the axis of Vzz holds 1.45 electrons, and the two across it 1.16 each on average. These counts move charge from anions to cations, so they compare only between sites with like neighbours, and to about 0.03 electron. In our tests such counts followed large changes of a gradient, but not always those of about 10%.", "At Th and N, a coarser mesh of k-points may change the gradient by up to a quarter, or by 0.04 × 10²¹ V/m² where it is small."]}, "run_times": {"this_property": ["r²SCAN single point with electric field gradients, 2 runs (5 atoms): 13 s (1,728 k-points) and 18 s (3,456 k-points) on 4 vCPUs (AMD EPYC).", "r²SCAN single point (5 atoms, 800 k-points): 10 s on 4 vCPUs (AMD EPYC).", "Together these used 2.7 vCPU-minutes."]}}